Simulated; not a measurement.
{"formula": "V7Ni", "space_group": "I4/mmm", "property": "magnetic moments under pressure", "method": {"name": "r²SCAN, from cells of slightly less and more volume with the shape and atoms relaxed, at 0 K", "program": "dft", "known_error": "In our tests of r²SCAN on three strongly magnetic metals, the net moment's fall with pressure was within 12% of the measured one in two of them, but three times too small in YFe₂, and in 29 crystals whose d ln m/d ln V was 1 or more, another meta-GGA found no magnetic order in half, and typically differed by a factor of two in the rest."}, "caution": "The crystal's structure or ground state is in some doubt; see the notes after the results.", "values": {"log_moment_slope_with_log_volume": null, "hydrostatic_bulk_modulus_GPa": 191}, "structure": {"cell": {"a": 4.164, "c": 11.834}, "sites": [["V", "2a", 0, 0, 0], ["V", "4e", 0, 0, 0.2457], ["V", "8g", 0, 0.5, 0.1255], ["Ni", "2b", 0, 0, 0.5]], "relaxed_in": "r²SCAN", "starting_structure": "a calculated one from the Alexandria database"}, "ground_state": {"method": "r²SCAN", "program": "dft", "energy_above_hull_meV_per_atom": 22, "magnetic_order": "antiferromagnetic", "kind_of_order_is_decided_in_this_method": false}, "notes_on_the_results": {"notes": ["With 2% less and more volume (steps of 0.02 in ln V), and the shape and atoms relaxed, in the same magnetic order, the pressure changes by +4.06 and −3.58 GPa, which is a bulk modulus of 191 GPa. Each 1% of volume changes a by 0.32% and c by 0.36%.", "The moments are lost when squeezed, so no slope is given. From the squeezed cell to the stretched one, the integral of the spin density's size is 0.000, 0.115 and 0.235 μB per atom.", "The remaining notes are on the crystal's structure and ground state.", "The magnetic order is undecided, since the lowest states are too close to rank with confidence. Only some starts reach its moments, and DFT often gives such a metal moments that the real one lacks, so this one's may not be real."]}, "run_times": {"this_property": ["r²SCAN relaxation in a fixed cell, 8 runs (16 atoms, 480 k-points, spin-polarised, 3 steps): 1.7 to 3.6 min each on 16 vCPUs, summing to 19 min."]}}